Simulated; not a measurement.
{"formula": "Ba3ZnTa2O9", "space_group": "P-3m1", "property": "surface energy and band edges", "of": {"face": "(0 0 0 1)", "termination": "half a plane of Zn, with Ba at 1.15 Å beneath it as cut"}, "method": {"name": "r²SCAN on a slab, with HSE06 for the band edges that are marked so", "program": "dft", "known_error": "In our tests on ten faces, ionisation energies were on average 0.4 eV off in HSE06 and 0.8 in r²SCAN, and up to 1.1 and 1.7 too low (MgO), and seven faces' affinities 0.3 and 0.4 eV off on average, and up to 0.9 and 1.2; the surface energy is untested."}, "notes": ["The band edges are the crystal's own, and leave out the face's states in the gap.", "The cut leaves half of one plane on each side, and a face that ends in a whole plane can have very different values.", "The cut breaks 20.7 Ba–O (2.90 Å) and 10.4 Zn–O (2.14 Å) bonds per nm², for the two new faces together.", "The slab is bare and stoichiometric. A learned potential (PET-OMat) chose its cut and starting positions, from which r²SCAN relaxed it, with its middle held. A reconstruction may have been missed.", "The remaining notes are on the crystal's structure and ground state.", "In a wide-gap oxide of Ti, V, Nb, Ta, Mo or W, the gap in r²SCAN is typically 0 to 15% below the measured edge of absorption, by our tests.", "With spin–orbit coupling a gap in r²SCAN is usually too narrow, so it needn't be nearer the real one than the gap without."], "caution": "Some of these results are doubtful; see the notes after them.", "values": {"surface_energy_J_per_m2": 1.0, "ionisation_energy_eV": 4.62, "electron_affinity_eV": 0.64, "ionisation_energy_hse06_eV": 5.28, "electron_affinity_hse06_eV": 0.29, "gap_at_face_eV": 3.38, "empty_surface_states_below_conduction_bottom_eV": 0.61, "tensile_surface_stress_averaged_over_directions_N_per_m": -1.3, "outer_atoms_move_out_from_slab_middle_A": {"Zn": -0.66}}, "structure": {"cell": {"a": 5.784, "c": 7.115}, "sites": [["Ba", "1a", 0, 0, 0], ["Ba", "2d", "1/3", "2/3", 0.3384], ["Zn", "1b", 0, 0, 0.5], ["Ta", "2d", "1/3", "2/3", 0.8245], ["O", "3e", 0.5, 0, 0], ["O", "6i", 0.1724, 0.8276, 0.6765]], "relaxed_in": "r²SCAN", "starting_structure": "a calculated one from the Materials Project", "slab": {"atoms": 90, "thickness_A": 21.3, "surface_cell": {"a": 5.78, "b": 10.02, "gamma": 90.0}}}, "ground_state": {"method": "r²SCAN", "program": "dft", "energy_above_hull_meV_per_atom": 0, "magnetic_order": "none"}, "notes_on_the_results": {"notes": ["The lowest of the face's empty states lies only 1.25 eV under the vacuum level, and so may reach well outside the face.", "The values leave out spin–orbit coupling, which takes the crystal's gap from 3.99 to 3.87 eV, and can move both band edges."]}, "run_times": {"this_property": ["The learned potential PET-OMat, first guess at the structure, which DFT may not use (15 atoms): 9 s on 4 vCPUs (AMD EPYC).", "The learned potential PET-OMat, screening and relaxations of candidate slabs, 4 runs (at most 128 atoms): from 89 s (1 face) to 10 min (12 faces) on 16 vCPUs, summing to 19 min.", "r²SCAN relaxation in a fixed cell, 4 runs (cell with vacuum): from 30 s (60 atoms, 6 k-points, 6 steps) to 2.9 min (120 atoms, 6 k-points, 8 steps) on 16 vCPUs (AMD EPYC), summing to 5.8 min.", "r²SCAN single point, 8 runs (cell with vacuum): from 19 s (60 atoms, 6 k-points) to 2.6 min (150 atoms, 8 k-points) on 16 vCPUs (AMD EPYC), summing to 8.0 min.", "r²SCAN single point, 4 runs: from 13 s (30 atoms, 32 k-points) to 12 min (90 atoms, 6 k-points, cell with vacuum) on 4 vCPUs, summing to 13 min.", "r²SCAN single point (90 atoms, 8 k-points, cell with vacuum): 1.8 min on 16 vCPUs (AMD EPYC).", "r²SCAN single point with band energies, 3 runs (cell with vacuum): from 86 s (90 atoms, 8 k-points, bands at 18 k-points) to 7.2 min (150 atoms, 8 k-points, bands at 18 k-points) on 16 vCPUs (AMD EPYC), summing to 12 min.", "r²SCAN single point with band energies (15 atoms, 36 k-points, bands at 1 k-point): 8 s on 4 vCPUs (AMD EPYC).", "HSE06 single point with band energies (15 atoms, 36 k-points, bands at 1 k-point): 13 s on 16 vCPUs (AMD EPYC).", "HSE06 single point, 3 runs (cell with vacuum): from 95 s (60 atoms, 6 k-points) to 3.4 min (90 atoms, 3 k-points) on 16 vCPUs (AMD EPYC), summing to 7.9 min.", "r²SCAN relaxation in a fixed cell, 2 runs (90 atoms, cell with vacuum, 7 steps): 80 s (3 k-points) and 6.7 min (6 k-points) on 16 vCPUs (AMD EPYC).", "Together these used 18 vCPU-hours.", "These runs were for 3 cuts of its faces together."]}}